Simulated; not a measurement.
{"formula": "GaSbF6", "space_group": "C2/m", "property": "elastic stiffness", "method": {"name": "r²SCAN, from the stresses under small strains with the atoms relaxed, at 0 K", "program": "dft", "known_error": "In our tests of r²SCAN on semiconductors and insulators without moments, the bulk modulus was typically 6% from the measured one (167 crystals), and the shear modulus 4%, mostly too high (57)."}, "notes": ["The values leave out spin–orbit coupling.", "The remaining notes are on the crystal's structure and ground state.", "The gap of a halide in r²SCAN is typically 25 to 35% too narrow, by our tests."], "caution": "Some of these results are doubtful; see the notes after them.", "values": {"bulk_modulus_GPa": null, "shear_modulus_GPa": null, "young_modulus_GPa": null, "poisson_ratio": null, "elastically_stable": null, "elastic_constants_GPa": null, "density_g_per_cm3": 4.11}, "structure": {"cell": {"a": 9.471, "b": 5.776, "c": 5.498, "beta": 124.74}, "sites": [["Ga", "2a", 0, 0, 0], ["Sb", "2d", 0, 0.5, 0.5], ["F", "4i", 0.2297, 0, 0.1106], ["F", "8j", 0.0583, 0.2316, 0.2865]], "relaxed_in": "r²SCAN", "starting_structure": "a calculated one from the Alexandria database"}, "ground_state": {"method": "r²SCAN", "program": "dft", "energy_above_hull_meV_per_atom": 98, "magnetic_order": "none"}, "notes_on_the_results": {"notes": ["A strain of about 1% moves atoms by up to 0.34 Å, and that cell ends about 2 meV per atom below the relaxed crystal. So the crystal is unstable, or only a small barrier keeps it from a lower structure, and there are no reliable elastic constants. Atoms of the site F2, counting that element's sites in the structure's order, move furthest, one of them roughly along [011], under the strain ε₅ = +1.5%, ε₆ = −1.5% (x along a and y in the plane of a and b).", "A linear fit to the stresses all the same gives, in GPa, C₁₁ = 32.4, C₁₂ = 5.6, C₁₃ = 15.7, C₂₂ = 40.7, C₂₃ = 13.7, C₃₃ = 38.4, C₄₄ = 24.0, C₅₅ = 41.6, C₆₆ = −6.7, C₁₅ = 16.6, C₂₅ = −12.0, C₃₅ = 9.3, C₄₆ = −39.0 (atoms relaxed under strains of about 1%, x along a and y in the plane of a and b). By those the crystal would be mechanically unstable, but such a fit can't show that it is. These numbers may be far off, and don't count as results.", "That fit includes the lower structure's stress, so its numbers aren't this crystal's."]}, "run_times": {"this_property": ["r²SCAN relaxation in a fixed cell for the elastic constants, 6 runs (8 atoms, 144 k-points): from 8 s (4 steps) to 15 s (6 steps) on 16 vCPUs (AMD EPYC), summing to 65 s.", "r²SCAN relaxation in a fixed cell for the elastic constants, 2 runs (8 atoms, 144 k-points, 4 steps): 15 to 17 s each on 4 vCPUs (AMD EPYC).", "Together these used 19 vCPU-minutes."]}}